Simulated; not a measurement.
{"material": "amorphous SiO₂/largely crystalline HfO₂ with an oxide layer of 75% Tb and 25% Mg", "family": "dipole layers between amorphous silica and largely crystalline hafnia", "design": {"dopant": "Tb", "codopant": "Mg", "share": 25}, "added_cations_1e14_per_cm2": {"Mg": 1.81, "Tb": 5.44}, "method": "Learned potentials made this structure. NEP89 quenched the two films, and PET-MAD relaxed them, and then, with every mass set to 25 u, melted the middle of the stack at 5000 K, held it at 3200 K for 4.5 ps, cooled it to 1400 K in 9 ps and then to 100 K, and relaxed it. r²SCAN in our DFT code at 500 eV (PAW, Γ point, dipole correction) then relaxed it for up to 12 steps, towards 0.12 eV/Å. Atoms tagged 0 stayed where the potentials put them, and those tagged 2 moved as one body. The undoped stacks' and crystalline oxides' values were calculated beforehand in our DFT code, with the same PAW files. A threshold shift is the vacuum step of a blank, which is the same stack with a layer of HfO₂, less this stack's. The learned potential is poor for open 4f shells, so it melted Y in place of Tb, and only the DFT relaxation tells the two apart. There Tb is trivalent, with its 4f electrons held in the core, so their levels are left out of the gap.", "check_against_measurements": "This method missed its check: for six elements, differences between mean shifts were 0.32 V off, where 0.25 was allowed and predicting no change gives 0.44. That supports a large change's direction, and not its size. The other quantities are unchecked. No measured shift was compared for Tb.", "limits": "There is no silicon channel, gate metal or fixed charge, and the layer was put at the interface by hand. The potentials have no explicit long-range electrostatics. PET-MAD's energies favour large dipoles more than r²SCAN's do, so it probably exaggerates differences between layers. The slab's free faces can set its gap. The melt's height is fixed by an assumed volume for each oxide, which the added thickness mostly repeats.", "note": "This is one small glass. Its step scatters from glass to glass by 0.6 to 1.2 V, depending on the layer, so only the mean of many is a prediction. A state's shares are as our DFT code divides it among the atoms, and another division would give other shares.", "caution": "Some of these results are doubtful; see the notes after them.", "zero_of_the_shifts": "The blank only adds HfO₂ to HfO₂, which should shift nothing, yet its vacuum step lies 0.26 ± 0.05 V from that of the stack with no layer, for an unknown cause. So the zero of these shifts is unsure by about that much, and those from the blank were mostly more negative than the measured ones.", "threshold_shift_of_all_cells_V": {"mean": -0.389, "standard_error": 0.071, "cells": 128, "mean_from_the_stack_with_no_layer": -0.124}, "r2SCAN": {"vacuum_step_hafnia_less_silica_eV": -0.355, "slab_gap_eV": 3.931, "highest_filled_state_shares": {"O": 0.95, "Si": 0.0, "Hf": 0.05, "Tb": 0.0, "Mg": 0.0}, "lowest_empty_state_shares": {"O": 0.54, "Si": 0.03, "Hf": 0.3, "Tb": 0.11, "Mg": 0.01}, "threshold_shift_V": -1.165, "largest_force_left_eV_per_angstrom": 0.112, "dopants": {"Mg": {"effective_coordination_number": 3.32, "oxygen_bond_angstrom": 1.969, "share_of_its_oxygens_on_Si": 0.29, "share_of_its_oxygens_on_Hf": 0.71}, "Tb": {"effective_coordination_number": 5.02, "oxygen_bond_angstrom": 2.282, "share_of_its_oxygens_on_Si": 0.46, "share_of_its_oxygens_on_Hf": 0.58}}, "Si_O_Si_bridges": 43, "oxygens_on_one_Si": 10, "O_O_bonds": 0}, "structure_from_the_learned_potentials": {"cell_angstrom": [10.5, 10.5, 29.0], "elements": "O Si O Si O O O Si O O Si Si O O Si Si O Si O Si O O O O O O Si O O Si Si O Si O O O O O O O O O Si O Si Si Si Si O O O O O O O O Si Si O O O O Si Si O O Si O O O O Si O O Hf O Hf O O O O O O O Hf Hf O Hf O O O O O O O O O O O Hf O Hf O O O Hf Hf O Hf O Hf O O O O Hf O O O O O Hf Hf Hf O Hf O Hf O O O O O Hf Hf O Hf Hf Hf O Hf O Hf O O Tb O O O O Tb O O Tb Mg O Tb O O O Tb Tb Mg", "tags": "1001101011100111000101100011100111001000000110010111100010001011001111101211211111111112221221112222222121112221222121212221111122212112222111221111111111111111111", "positions_angstrom": [[5.083, 1.476, 15.204], [8.084, 5.656, 6.643], [2.458, 1.23, 7.84], [1.86, 1.977, 11.077], [4.025, 6.046, 9.968], [4.621, 7.228, 5.548], [2.529, 2.989, 9.917], [8.967, 0.831, 7.228], [2.862, 5.299, 12.112], [5.972, 7.825, 10.332], [1.971, 5.164, 13.462], [7.81, 8.662, 6.845], [7.625, 8.585, 8.478], [8.334, 6.847, 10.619], [3.224, 6.631, 11.302], [6.544, 9.122, 9.545], [8.011, 5.58, 8.272], [2.859, 3.557, 5.81], [8.404, 7.239, 6.316], [6.808, 6.634, 11.136], [5.014, 1.647, 7.286], [0.134, 0.089, 13.641], [2.801, 1.857, 12.342], [6.356, 9.006, 6.213], [0.539, 3.223, 8.008], [4.599, 8.04, 8.012], [7.439, 2.675, 13.375], [9.537, 4.608, 10.539], [10.048, 8.11, 13.135], [5.016, 5.669, 5.962], [3.93, 6.607, 8.438], [9.926, 9.898, 11.066], [1.227, 7.408, 9.248], [4.058, 7.646, 12.241], [9.648, 1.973, 6.279], [4.716, 5.544, 7.54], [0.378, 2.555, 11.375], [10.43, 6.488, 8.996], [6.643, 5.344, 5.878], [5.637, 10.237, 8.802], [2.336, 6.854, 8.196], [2.965, 3.714, 7.422], [6.07, 1.26, 8.433], [8.81, 3.272, 12.753], [5.316, 7.938, 13.241], [10.417, 3.417, 6.489], [4.815, 8.59, 6.482], [9.796, 9.594, 12.668], [9.85, 0.458, 8.522], [1.514, 0.646, 10.239], [7.173, 10.039, 10.732], [1.799, 6.492, 14.359], [1.866, 7.28, 10.746], [3.967, 4.629, 5.216], [7.546, 1.38, 7.786], [0.984, 8.976, 9.087], [6.913, 10.45, 12.232], [3.644, 0.997, 6.697], [3.87, 9.921, 6.267], [9.304, 4.615, 6.258], [2.87, 4.21, 14.424], [1.226, 3.705, 5.507], [9.05, 5.844, 9.567], [10.041, 3.819, 11.855], [8.76, 9.914, 6.44], [3.258, 1.998, 5.451], [0.253, 10.279, 9.711], [5.748, 9.572, 13.079], [5.871, 2.305, 9.609], [7.83, 1.872, 14.766], [6.692, 1.545, 12.436], [2.073, 2.758, 8.374], [10.118, 2.45, 17.869], [3.09, 9.123, 21.963], [8.247, 3.466, 18.377], [6.587, 7.494, 18.035], [1.338, 8.009, 22.248], [5.125, 4.605, 16.364], [1.274, 0.169, 19.063], [3.156, 5.058, 18.12], [1.093, 2.087, 15.339], [1.044, 4.862, 16.593], [4.597, 2.57, 20.122], [1.366, 5.337, 19.801], [2.958, 1.317, 19.606], [3.047, 6.486, 19.627], [6.358, 9.811, 17.198], [10.089, 0.096, 23.351], [8.337, 4.194, 23.777], [4.836, 4.193, 23.784], [4.016, 10.359, 18.85], [8.34, 1.388, 23.726], [1.34, 9.448, 23.775], [4.858, 7.885, 20.023], [6.356, 2.535, 17.803], [9.628, 4.928, 18.727], [10.088, 9.124, 21.962], [8.337, 9.446, 23.777], [4.838, 6.636, 23.727], [3.09, 5.343, 23.353], [10.085, 1.346, 21.766], [3.09, 0.093, 23.354], [1.335, 6.638, 23.72], [8.881, 10.176, 19.084], [1.334, 1.389, 23.723], [10.057, 1.147, 19.617], [10.19, 6.625, 19.603], [8.531, 2.513, 20.096], [6.588, 0.094, 23.353], [3.091, 3.874, 21.962], [8.337, 2.758, 22.251], [8.077, 8.015, 15.735], [6.584, 3.875, 21.964], [3.09, 1.347, 21.771], [4.839, 9.445, 23.78], [1.274, 3.894, 18.377], [6.583, 6.597, 21.771], [6.523, 3.891, 13.924], [6.586, 9.125, 21.961], [1.251, 2.561, 20.106], [10.088, 6.596, 21.767], [8.337, 8.009, 22.251], [6.587, 5.343, 23.355], [4.901, 8.821, 18.181], [6.808, 4.747, 18.903], [0.144, 0.367, 15.591], [9.219, 5.72, 14.735], [6.219, 2.988, 15.868], [1.341, 4.196, 23.777], [3.09, 6.597, 21.769], [4.842, 1.388, 23.729], [5.115, 7.473, 14.762], [8.34, 6.635, 23.721], [4.832, 3.811, 18.625], [6.487, 6.472, 19.746], [10.089, 3.872, 21.962], [4.838, 8.007, 22.252], [1.34, 2.758, 22.25], [10.089, 5.344, 23.35], [1.406, 7.849, 19.998], [8.27, 8.84, 17.744], [1.142, 9.329, 16.172], [4.837, 2.757, 22.254], [6.587, 1.349, 21.769], [4.723, 5.361, 19.985], [3.089, 2.072, 14.428], [0.515, 4.531, 13.004], [6.644, 7.08, 12.739], [8.889, 10.367, 16.354], [3.244, 7.674, 17.761], [10.338, 7.476, 15.144], [8.218, 10.023, 13.1], [8.334, 7.447, 20.05], [7.18, 6.081, 15.173], [5.19, 3.981, 10.021], [8.015, 4.059, 16.361], [10.028, 3.862, 15.419], [2.973, 2.624, 18.06], [6.322, 5.16, 10.934], [10.084, 7.775, 17.884], [3.223, 5.824, 16.082], [6.972, 10.262, 15.241], [1.376, 8.916, 18.156]]}, "structure_after_r2SCAN": {"cell_angstrom": [10.5, 10.5, 29.0], "elements": "O Si O Si O O O Si O O Si Si O O Si Si O Si O Si O O O O O O Si O O Si Si O Si O O O O O O O O O Si O Si Si Si Si O O O O O O O O Si Si O O O O Si Si O O Si O O O O Si O O Hf O Hf O O O O O O O Hf Hf O Hf O O O O O O O O O O O Hf O Hf O O O Hf Hf O Hf O Hf O O O O Hf O O O O O Hf Hf Hf O Hf O Hf O O O O O Hf Hf O Hf Hf Hf O Hf O Hf O O Tb O O O O Tb O O Tb Mg O Tb O O O Tb Tb Mg", "tags": "1001101011100111000101100011100111001000000110010111100010001011001111101211211111111112221221112222222121112221222121212221111122212112222111221111111111111111111", "positions_angstrom": [[4.956, 1.523, 15.117], [8.084, 5.656, 6.643], [2.458, 1.23, 7.84], [1.802, 1.987, 11.068], [4.012, 6.027, 9.96], [4.621, 7.228, 5.548], [2.503, 2.988, 9.917], [8.967, 0.831, 7.228], [2.829, 5.262, 12.082], [5.956, 7.828, 10.312], [1.867, 5.174, 13.396], [7.81, 8.662, 6.845], [7.625, 8.585, 8.478], [8.331, 6.874, 10.628], [3.177, 6.599, 11.277], [6.54, 9.12, 9.536], [8.011, 5.58, 8.272], [2.859, 3.557, 5.81], [8.404, 7.239, 6.316], [6.798, 6.655, 11.135], [5.014, 1.647, 7.286], [0.018, 0.348, 13.542], [2.709, 1.893, 12.353], [6.356, 9.006, 6.213], [0.539, 3.223, 8.008], [4.599, 8.04, 8.012], [7.326, 2.723, 13.276], [9.47, 4.594, 10.475], [10.076, 8.276, 13.256], [5.016, 5.669, 5.962], [3.93, 6.607, 8.438], [9.898, 9.898, 11.055], [1.219, 7.409, 9.238], [3.99, 7.664, 12.168], [9.648, 1.973, 6.279], [4.716, 5.544, 7.54], [0.306, 2.557, 11.302], [10.43, 6.488, 8.996], [6.643, 5.344, 5.878], [5.637, 10.237, 8.802], [2.336, 6.854, 8.196], [2.965, 3.714, 7.422], [6.07, 1.26, 8.433], [8.731, 3.293, 12.696], [5.221, 7.996, 13.17], [10.417, 3.417, 6.489], [4.815, 8.59, 6.482], [9.759, 9.7, 12.678], [9.85, 0.458, 8.522], [1.502, 0.64, 10.24], [7.191, 10.037, 10.699], [1.708, 6.549, 14.207], [1.817, 7.243, 10.738], [3.967, 4.629, 5.216], [7.546, 1.38, 7.786], [0.984, 8.976, 9.087], [6.87, 10.461, 12.182], [3.644, 0.997, 6.697], [3.87, 9.921, 6.267], [9.304, 4.615, 6.258], [2.705, 4.225, 14.407], [1.226, 3.705, 5.507], [9.032, 5.871, 9.561], [9.966, 3.814, 11.79], [8.76, 9.914, 6.44], [3.258, 1.998, 5.451], [0.241, 10.272, 9.717], [5.666, 9.606, 12.985], [5.859, 2.303, 9.607], [7.727, 1.997, 14.708], [6.627, 1.55, 12.369], [2.073, 2.758, 8.374], [9.838, 2.607, 17.678], [2.824, 9.289, 21.759], [8.002, 3.618, 18.218], [6.272, 7.525, 17.784], [1.072, 8.175, 22.044], [4.934, 4.725, 16.214], [0.992, 0.34, 18.892], [2.901, 5.169, 17.931], [0.88, 2.207, 15.358], [0.722, 5.094, 16.408], [4.328, 2.708, 19.909], [1.108, 5.488, 19.576], [2.683, 1.481, 19.395], [2.787, 6.619, 19.433], [6.185, 9.933, 17.153], [9.823, 0.262, 23.147], [8.071, 4.36, 23.573], [4.57, 4.359, 23.581], [3.639, 10.469, 18.574], [8.074, 1.554, 23.522], [1.074, 9.614, 23.571], [4.61, 8.054, 19.829], [6.14, 2.658, 17.635], [9.346, 5.095, 18.56], [9.822, 9.29, 21.758], [8.071, 9.612, 23.573], [4.572, 6.802, 23.524], [2.824, 5.509, 23.149], [9.819, 1.512, 21.562], [2.824, 0.259, 23.15], [1.069, 6.803, 23.516], [8.639, 10.303, 18.982], [1.068, 1.555, 23.52], [9.787, 1.303, 19.439], [9.952, 6.771, 19.418], [8.264, 2.666, 19.919], [6.322, 0.26, 23.149], [2.825, 4.04, 21.758], [8.07, 2.924, 22.047], [7.927, 8.104, 15.698], [6.318, 4.04, 21.76], [2.824, 1.513, 21.567], [4.573, 9.61, 23.576], [1.024, 4.043, 18.146], [6.317, 6.763, 21.567], [6.358, 3.921, 13.742], [6.32, 9.291, 21.757], [1.004, 2.744, 19.89], [9.822, 6.762, 21.563], [8.071, 8.175, 22.047], [6.321, 5.508, 23.151], [4.646, 8.96, 18.01], [6.549, 4.856, 18.784], [-0.059, 0.478, 15.522], [9.003, 5.815, 14.545], [6.022, 3.115, 15.713], [1.075, 4.361, 23.573], [2.823, 6.763, 21.566], [4.576, 1.553, 23.526], [4.946, 7.563, 14.688], [8.073, 6.801, 23.517], [4.598, 3.952, 18.434], [6.22, 6.605, 19.548], [9.823, 4.038, 21.758], [4.572, 8.172, 22.048], [1.074, 2.924, 22.046], [9.823, 5.509, 23.146], [1.171, 8.001, 19.817], [8.031, 8.911, 17.69], [1.015, 9.49, 16.049], [4.571, 2.922, 22.05], [6.321, 1.514, 21.566], [4.459, 5.513, 19.787], [2.883, 2.075, 14.467], [0.417, 4.553, 12.924], [6.558, 7.118, 12.724], [8.71, 10.443, 16.3], [3.016, 7.781, 17.579], [10.223, 7.443, 15.235], [8.15, 10.051, 13.079], [8.068, 7.638, 19.762], [6.992, 6.213, 15.136], [5.191, 3.963, 10.096], [7.76, 4.239, 16.216], [9.757, 3.925, 15.243], [2.715, 2.742, 17.819], [6.344, 5.174, 10.923], [9.913, 7.906, 17.702], [3.11, 6.013, 15.927], [6.818, 10.384, 15.181], [1.195, 9.093, 18.028]]}, "notes_on_the_results": {"known_limit": "Where our DFT code holds a lanthanide's 4f shell in the core, it uses pslibrary's PAW files with an added f projector. That projector was set by agreement with VASP, so a repeat in VASP isn't wholly independent. "}, "run_times": ["melt and quench of 2 cells with the learned potential PET-MAD, 64 runs (163 atoms): 2,876 to 5,284 s each on 4 vCPUs (AMD EPYC, Intel Xeon).", "r²SCAN relaxation in our DFT code, 128 runs (163 atoms): 132 to 1,214 s each on 16 vCPUs (AMD EPYC, Intel Xeon).", "HSE06 single point in our DFT code, 4 runs (163 atoms): 536 to 1,090 s each on 16 vCPUs (AMD EPYC, Intel Xeon)."]}